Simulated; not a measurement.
{"formula": "BaSrZr2O6", "space_group": "P4/mmm", "property": "lattice thermal conductivity", "of": {"temperature_K": 300}, "method": {"name": "harmonic phonons by finite displacements in r²SCAN", "program": "Our DFT code for the forces and phonopy 4.13 for the interpolation, with our own scripts for the force constants and sums", "known_error": "In our tests of r²SCAN, 11 of 136 crystals with a measured structure had an imaginary mode, and in 7 crystals whose lowest mode was at 20i to 73i cm⁻¹, VASP's lay within 9 cm⁻¹ of it."}, "notes": ["The remaining notes are on the crystal's structure and ground state.", "The gap in r²SCAN is typically 20 to 30% too narrow, by our tests."], "caution": "Some of these results are doubtful; see the notes after them.", "values": {"conductivity_W_per_m_K": null}, "structure": {"cell": {"a": 4.176, "c": 8.352}, "sites": [["Ba", "1a", 0, 0, 0], ["Sr", "1b", 0, 0, 0.5], ["Zr", "2h", 0.5, 0.5, 0.2534], ["O", "1c", 0.5, 0.5, 0], ["O", "1d", 0.5, 0.5, 0.5], ["O", "4i", 0, 0.5, 0.2567]], "relaxed_in": "r²SCAN", "starting_structure": "a calculated one from the Materials Project"}, "ground_state": {"method": "r²SCAN", "program": "our DFT code", "energy_above_hull_meV_per_atom": 25, "magnetic_order": "none"}, "notes_on_the_results": {"notes": ["No conductivity was calculated, since the Boltzmann equation needs every phonon to be real.", "There are imaginary modes at 9 of the 12 wavevectors that were calculated. The lowest calculated mode is 134i cm⁻¹ at M. It has 98% of its kinetic energy on O. O moves furthest. So the crystal would distort at 0 K, unless zero-point motion prevents it. Heat can make such a structure stable, which harmonic phonons can't show."]}, "run_times": {"this_property": ["Our DFT code, r²SCAN single point, 34 runs: from 8 s (10 atoms, 64 k-points) to 23 s (20 atoms, 32 k-points) on 4 vCPUs, summing to 9.3 min.", "Our DFT code, r²SCAN single point, 29 runs (40 atoms, 16 k-points): 8 to 21 s each on 16 vCPUs (AMD EPYC), summing to 6.7 min.", "Our DFT code, r²SCAN DFPT permittivity and Born charges with their ground state (10 atoms, 64 k-points, further k-points of its own for the field's response): 24 s on 4 vCPUs (Intel Xeon).", "phonopy, phonon spectrum and thermal properties from given force constants (10 atoms): 3 s on 4 vCPUs (AMD EPYC).", "phonopy, phonon density of states from given force constants (10 atoms): 2 s on 4 vCPUs (AMD EPYC).", "Together these used 2.4 vCPU-hours."]}}